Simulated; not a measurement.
{"formula": "Zr3Co8Ir", "space_group": "R3m", "property": "electric field gradients and quadrupole couplings", "method": {"name": "r²SCAN", "program": "dft", "known_error": "These runs use the DFT code's usual PAW data, as the ground state did."}, "notes": ["The gradients are for atoms at rest. Vzz is the tensor's principal value of largest size. A coupling is the size of eQVzz/h, for the isotope's tabulated quadrupole moment Q (Stone, IAEA, INDC(NDS)-0833, 2021). A site's number counts its element's sites in the structure's order.", "Spin–orbit coupling is left out, which can move the gradients at and beside Ir. In our tests it moved some heavy elements' by next to nothing, and Bi's in Bi₂Se₃ by over half.", "The gradients are those of the magnetic state, whose order, uneven filling of the orbitals or slight distortion can give a site a gradient or an asymmetry that the structure's symmetry forbids. Where it makes a site's atoms differ, the largest is given. An NQR line leaves out the hyperfine field of that order, which would split it.", "The remaining notes are on the crystal's structure and ground state.", "r²SCAN puts the magnetic metals Cr, Fe and Co too low in energy beside many of their compounds, so one that has been made can seem unstable, most of all where that element is among its competing phases.", "r²SCAN can give a metal moments that are too large, or that the real one lacks, and can choose the wrong order."], "values": {"sites": {"Zr1": {"Vzz_1e21_V_per_m2": 4.36, "asymmetry": 0.0, "isotope": "91Zr", "quadrupole_coupling_size_MHz": 18.5, "highest_NQR_line_MHz": 5.56}, "Zr2": {"Vzz_1e21_V_per_m2": -0.32, "asymmetry": 0.0, "isotope": "91Zr", "quadrupole_coupling_size_MHz": 1.36, "highest_NQR_line_MHz": 0.409}, "Zr3": {"Vzz_1e21_V_per_m2": -2.15, "asymmetry": 0.0, "isotope": "91Zr", "quadrupole_coupling_size_MHz": 9.17, "highest_NQR_line_MHz": 2.75}, "Co1": {"Vzz_1e21_V_per_m2": -1.9, "asymmetry": 0.0, "isotope": "59Co", "quadrupole_coupling_size_MHz": 19.2, "highest_NQR_line_MHz": 4.12}, "Co2": {"Vzz_1e21_V_per_m2": -5.55, "asymmetry": 0.0, "isotope": "59Co", "quadrupole_coupling_size_MHz": 56.4, "highest_NQR_line_MHz": 12.1}, "Co3": {"Vzz_1e21_V_per_m2": -3.04, "asymmetry": 0.59, "isotope": "59Co", "quadrupole_coupling_size_MHz": 30.9, "highest_NQR_line_MHz": 6.39}, "Co4": {"Vzz_1e21_V_per_m2": -3.78, "asymmetry": 0.5, "isotope": "59Co", "quadrupole_coupling_size_MHz": 38.4, "highest_NQR_line_MHz": 8.0}, "Ir": {"Vzz_1e21_V_per_m2": -1.73, "asymmetry": 0.0, "Vzz_axis": "along c (towards a neighbouring Zr)", "isotope": "191Ir", "quadrupole_coupling_size_MHz": 34.1, "highest_NQR_line_MHz": 17.1}}}, "structure": {"cell": {"a": 4.859, "c": 23.711}, "sites": [["Zr", "3a", 0, 0, 0], ["Zr", "3a", 0, 0, 0.1312], ["Zr", "3a", 0, 0, 0.5161], ["Co", "3a", 0, 0, 0.3209], ["Co", "3a", 0, 0, 0.8188], ["Co", "9b", 0.167, 0.833, 0.4022], ["Co", "9b", 0.1685, 0.8315, 0.9035], ["Ir", "3a", 0, 0, 0.635]], "relaxed_in": "r²SCAN", "starting_structure": "a calculated one from the Alexandria database"}, "ground_state": {"method": "r²SCAN", "program": "dft", "energy_above_hull_meV_per_atom": 72, "magnetic_order": "ferromagnetic"}, "notes_on_the_results": {"notes": ["By Löwdin's projections in the DFT code, Ir's d orbitals hold 8.09 electrons, and dxy + dx²−y² − (dxz + dyz)/2 − dz² is −0.02, with z along the axis of Vzz. These counts move charge from anions to cations, so they compare only between sites with like neighbours, and to about 0.03 electron. A positive imbalance makes Vzz more positive, but uneven p orbitals, which aren't counted, often outweigh it.", "The gradient at Ir is less sure than the known error says.", "At Zr1, Zr2, Zr3, Co1, Co2, Co3 and Co4, a coarser mesh of k-points may change the gradient by up to a quarter, or by 0.04 × 10²¹ V/m² where it is small."]}, "run_times": {"this_property": ["r²SCAN single point with electric field gradients (12 atoms, 1,323 k-points, spin-polarised): 3.8 min on 16 vCPUs (Intel Xeon).", "r²SCAN single point with electric field gradients on a coarser k-mesh as a check (12 atoms, 500 k-points, spin-polarised): 4.5 min on 4 vCPUs (Intel Xeon).", "r²SCAN single point (12 atoms, 784 k-points, spin-polarised): 96 s on 16 vCPUs (Intel Xeon).", "Together these used 1.7 vCPU-hours."]}}